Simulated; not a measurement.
{"series": "Guests as interstitials at the Σ3 (111)[1-10] symmetric tilt boundary of NiSi2 (fluorite)", "what_changes": "the guest", "about": "These values are gathered from the members' own records, and the series may have further members that aren't given here. A pair of members is compared in the methods that have both. The methods disagree on it if two put it in opposite orders, each by more than any stated margin, and it's otherwise too close to tell if one is within that margin. Signs are counted likewise. A percentage is null where the mean size is within the margin. Agreement between methods doesn't show that they're right.", "quantities": [{"quantity": "segregation energy, in eV: the guest's lowest form at the boundary less its lowest in the bulk, so negative where it's bound", "methods_and_checks": ["r²SCAN relaxations, from a learned potential's search, with the other methods as single points on those structures, scaled to their own lattices. They're at 0 K, with one guest in a small periodic cell. A guest is kept to its named sort of site, in the bulk too, though it may prefer another. In our tests on 6 cases in conducting compounds, twice the area moved the lowest segregation energy by 0.03 eV on average (3% of the mean size, and at most 0.05 eV), and the change in the work of separation by 0.02 eV on average (2% of the mean size, and at most 0.03 eV). Harder searches on other potentials found a form over 0.05 eV lower, in the bulk or at the boundary, in 1 of 20 random cases, and on the faces in 1 of 20. The wider cells were of NiAl, RuAl and TiN, the searches were in those, ZrN and TaN, and neither had a silicide or an antisite. An added guest in a conducting compound has many forms. Too few measurements could be compared to pass or fail our segregation energies in conducting compounds. Against the only one, a loosely measured free energy in NiAl, r²SCAN bound the guest too strongly, by 438% of the measured size."], "members": [{"member": "H as an interstitial", "r²SCAN": -1.59, "PBEsol": -1.36, "RPBE": -1.37}, {"member": "B as an interstitial", "r²SCAN": -3.39, "PBEsol": -3.31, "RPBE": -2.76}, {"member": "C as an interstitial", "r²SCAN": -1.35, "PBEsol": -1.55, "RPBE": -1.21}, {"member": "N as an interstitial", "r²SCAN": -1.03, "PBEsol": -1.23, "RPBE": -0.97}, {"member": "O as an interstitial", "r²SCAN": -1.72, "PBEsol": -1.58, "RPBE": -1.69}, {"member": "F as an interstitial", "r²SCAN": -2.11, "PBEsol": -1.84, "RPBE": -2.04}], "agreement": {"margin": 0.05, "all methods": {"on_each_member's_sign": {"agree": 6, "disagree": 0}, "on_each_pair's_order": {"agree": 13, "disagree": 1, "too_close_to_tell": 1}}, "PBEsol against r²SCAN": {"on_each_member's_sign": {"agree": 6, "disagree": 0}, "on_each_pair's_order": {"agree": 13, "disagree": 1, "too_close_to_tell": 1}, "mean_difference": 0.0533, "mean_absolute_difference_as_percent_of_the_mean_size": 10.0, "mean_absolute_difference_in_changes_between_members_as_percent_of_their_mean_size": 26.0}, "RPBE against r²SCAN": {"on_each_member's_sign": {"agree": 6, "disagree": 0}, "on_each_pair's_order": {"agree": 15, "disagree": 0}, "mean_difference": 0.192, "mean_absolute_difference_as_percent_of_the_mean_size": 10.3, "mean_absolute_difference_in_changes_between_members_as_percent_of_their_mean_size": 25.0}}}, {"quantity": "change in the ideal work of separation, in eV for each guest, when the boundary is parted into two free faces, with the guest in its lowest form on or just under either face", "methods_and_checks": ["r²SCAN relaxations, from a learned potential's search, with the other methods as single points on those structures, scaled to their own lattices. They're at 0 K, with one guest in a small periodic cell. A guest is kept to its named sort of site, in the bulk too, though it may prefer another. In our tests on 6 cases in conducting compounds, twice the area moved the lowest segregation energy by 0.03 eV on average (3% of the mean size, and at most 0.05 eV), and the change in the work of separation by 0.02 eV on average (2% of the mean size, and at most 0.03 eV). Harder searches on other potentials found a form over 0.05 eV lower, in the bulk or at the boundary, in 1 of 20 random cases, and on the faces in 1 of 20. The wider cells were of NiAl, RuAl and TiN, the searches were in those, ZrN and TaN, and neither had a silicide or an antisite. An added guest in a conducting compound has many forms. Too few measurements could be compared to pass or fail our changes to cohesion in conducting compounds. r²SCAN had the right sign for 0 of 2 guests that mechanical tests find to strengthen NiAl's boundaries, or for 2 of 2 with the guest left where the cut finds it. No other compound was checked."], "members": [{"member": "H as an interstitial", "r²SCAN": -0.53, "PBEsol": -0.29, "RPBE": -0.47}, {"member": "B as an interstitial", "note": "In a form that counts on the faces, the pushed Si atom lies 4.8 Å from the guest. So they're nearly two separate defects, which may gain more by parting further than was allowed.", "r²SCAN": 0.98, "PBEsol": 1.24, "RPBE": 1.02}, {"member": "C as an interstitial", "r²SCAN": 0.01, "PBEsol": 0.35, "RPBE": 0.07}, {"member": "N as an interstitial", "r²SCAN": 0.13, "PBEsol": 0.62, "RPBE": 0.07}, {"member": "O as an interstitial", "r²SCAN": 0.24, "PBEsol": 0.2, "RPBE": 0.14}, {"member": "F as an interstitial", "r²SCAN": -2.04, "PBEsol": -1.81, "RPBE": -1.83}], "agreement": {"margin": 0.05, "all methods": {"on_each_member's_sign": {"agree": 5, "disagree": 0, "too_close_to_tell": 1}, "on_each_pair's_order": {"agree": 12, "disagree": 2, "too_close_to_tell": 1}}, "PBEsol against r²SCAN": {"on_each_member's_sign": {"agree": 5, "disagree": 0, "too_close_to_tell": 1}, "on_each_pair's_order": {"agree": 13, "disagree": 2}, "mean_difference": 0.253, "mean_absolute_difference_as_percent_of_the_mean_size": 40.7, "mean_absolute_difference_in_changes_between_members_as_percent_of_their_mean_size": 17.1}, "RPBE against r²SCAN": {"on_each_member's_sign": {"agree": 5, "disagree": 0, "too_close_to_tell": 1}, "on_each_pair's_order": {"agree": 14, "disagree": 0, "too_close_to_tell": 1}, "mean_difference": 0.035, "mean_absolute_difference_as_percent_of_the_mean_size": 13.5, "mean_absolute_difference_in_changes_between_members_as_percent_of_their_mean_size": 11.0}}}]}